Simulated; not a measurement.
{"formula": "MoF5", "space_group": "C2/m", "property": "relaxed structure and ground state", "method": {"name": "LAK", "program": "VASP 6.6.1", "in_general": "The crystal is relaxed with density functional theory in VASP, a plane-wave PAW code, using LAK, a meta-GGA functional, with spin. DFT starts from a learned potential's guess (PET-MAD or PET-OMat) where that lies near the starting structure, and from the starting structure too where the guess goes far. A few collinear magnetic orders are tried wherever a moment survives, and the relaxation keeps the starting symmetry unless such an order lowers it. All this is at 0 K, for perfectly ordered crystals, without zero-point energy, spin–orbit coupling, a Hubbard U or long-range dispersion forces. VASP gives the energies, forces and stresses, and our own optimiser moves the atoms and the cell, with the stress corrected for the finite cutoff."}, "structure": {"cell": {"a": 9.369, "b": 14.094, "c": 4.916, "beta": 98.96}, "sites": [["Mo", "4g", 0, 0.2081, 0], ["Mo", "4i", 0.262, 0, 0.7416], ["F", "4i", 0.1287, 0, 0.428], ["F", "4i", 0.3442, 0, 0.1035], ["F", "8j", 0.1118, 0.1883, 0.3334], ["F", "8j", 0.1187, 0.2983, 0.8779], ["F", "8j", 0.1287, 0.1034, 0.8684], ["F", "8j", 0.1231, 0.4054, 0.3671]], "relaxed_in": "LAK", "starting_structure": "a calculated one from the Materials Project", "before_relaxation": {"space_group": "C2/m", "cell": {"a": 9.505, "b": 14.109, "c": 5.052, "beta": 96.62}, "sites": [["Mo", "4g", 0, 0.2069, 0], ["Mo", "4i", 0.2596, 0, 0.7422], ["F", "4i", 0.1328, 0, 0.4434], ["F", "4i", 0.3372, 0, 0.0886], ["F", "8j", 0.1055, 0.1878, 0.3192], ["F", "8j", 0.1186, 0.2966, 0.8807], ["F", "8j", 0.1272, 0.1024, 0.8696], ["F", "8j", 0.1272, 0.4053, 0.3667]]}}, "values": {"volume_Å3_per_atom": 13.36, "density_g_per_cm3": 3.96, "formation_energy_eV_per_atom": -2.807, "band_gap_eV": 0.89, "least_direct_gap_eV": 0.89, "magnetic_order": "ferrimagnetic", "net_spin_moment_μB_per_formula_unit": 0.0, "largest_atomic_spin_moment_μB": 0.49}, "notes_on_the_results": {"notes": ["Relaxed MoF₅: space group C2/m, 24 atoms in the primitive cell, 13.36 Å³ per atom, 3.96 g/cm³", "Neighbours: Mo1 and Mo2 have 6 F (4 at 1.82 to 1.85 and 2 at 2.07 to 2.08 Å) [MoF₆ octahedron, uneven bonds, angles 84 to 96°]. F1, F2, F3, F4 and F6 have 1 Mo at 1.82 to 1.85 Å. F5 has 2 Mo at 2.07 and 2.08 Å (179° apart).", "The strongest bonds, judged by their lengths, form separate Mo₄F₂₀ groups, and the shortest contact between those is F–F at 2.62 Å.", "Formation energy: −2.807 eV per atom, from bcc Mo (space group Im-3m) and F₂ molecules.", "Magnetism: ferrimagnetic, with no net moment. Its opposed Mo moments are equal, as in an antiferromagnet, and it counts as ferrimagnetic only because no symmetry relates their sites. Spins are opposed in all of the Mo1–Mo2 pairs at 4.15 Å and in all at 4.76 Å. The pairs that F bridges at over 140° are Mo–F–Mo at 4.15 Å (179°), all opposed. The moments within atomic spheres, whose radii are about 0.4 of each atom's shortest bond and so grow with it, are Mo1 0.49, Mo2 −0.49, F4 0.06, F6 −0.06 μB.", "No state is clearly lower than this one, of those found from 15 collinear starts. On the structure relaxed from parallel spins, rougher runs with fewer k-points give the states these energies in meV per Mo, by the share of pairs that are opposed: all of Mo1–Mo2 at 4.16 Å, all at 4.75 Å and all of Mo1–Mo1 at 4.91 Å, −27; all of Mo1–Mo2 at 4.16 Å, half at 4.75 Å and all of Mo1–Mo1 at 4.91 Å, −24; this order (all of Mo1–Mo2 at 4.16 Å, all at 4.75 Å and none of Mo1–Mo1 at 4.91 Å), −22; parallel, 0. With each relaxed and with the full k-points, this state lies 22 meV per Mo below parallel spins. The list leaves out further states, from −21 up.", "Band gap (LAK): 0.89 eV, direct, at the zone-boundary point k = (0.5, 0.5, −0.5). Both edges belong to the spin of the negative moments. The valence bands are as high at Γ, to within 0.01 eV. Here k is in the reciprocal axes of the conventional cell."]}, "run_times": {"this_calculation": ["VASP, LAK single point, 2 runs (24 atoms, light settings): 7.2 min (16 k-points, spin-polarised) and 9.4 min (36 k-points) on 4 vCPUs (Intel Xeon).", "VASP, LAK single point, 18 runs (spin-polarised): from 4.0 min (24 atoms, 48 k-points, light settings) to 25 min (48 atoms, 24 k-points, light settings) on 16 vCPUs (AMD EPYC), summing to 3.5 h.", "The learned potential PET-OMat, finite-difference Hessian to precondition DFT's relaxation, 6 runs: from 13 s (24 atoms) to 15 s (48 atoms) on 4 vCPUs (AMD EPYC), summing to 84 s.", "VASP, LAK relaxation, 2 runs (24 atoms, 36 k-points, spin-polarised): 26 min (5 steps) and 44 min (7 steps) on 16 vCPUs (AMD EPYC).", "VASP, LAK relaxation, 4 runs (spin-polarised): from 8.4 min (24 atoms, 72 k-points, 3 steps) to 72 min (48 atoms, 45 k-points, 3 steps) on 32 vCPUs (AMD EPYC), summing to 2.1 h.", "VASP, LAK single point with band energies (24 atoms, 90 k-points, bands at 185 k-points, spin-polarised): 38 min on 32 vCPUs (AMD EPYC).", "Together these used 164 vCPU-hours."]}}